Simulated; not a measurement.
{"formula": "KAuZrTe3", "space_group": "P2_1/m", "property": "orbital make-up of the electronic states", "method": {"name": "r²SCAN+rVV10, with Löwdin's projections of the states", "program": "our DFT code", "known_error": "In our tests on 61 crystals, our DFT code and VASP agreed within 0.05 eV on a centre and 1 point on a share nine times in ten, but another choice of orbitals often changes a share by 10 to 60% of itself, and typically moves a centre by 0.1 eV, or by 0.3 for an early metal's d and 0.7 for a metal's p."}, "notes": ["Our DFT code projects the states on free atoms' orbitals, made orthogonal by Löwdin's method, and our own script averages over energy, so counts and shares are approximate.", "A shell's centre is the mean energy of the middle 80% of its filled states, over all its element's atoms, and its marks are the means around their 10% and 90% points. Its count includes its share of the bonds, so a formally empty shell has one too.", "Energies are from the valence-band top, and states are counted down to −12 eV, or −17 for K 3p, Zr 4d, Te 5s and Te 5p. A shell may have gaps between its marks, so its centre is a mean and needn't be a level. Weight in a distant band can pull a mark far out, and the centre too.", "The shares of the highest filled and the lowest empty state are means over any states that are degenerate with them. Those within 0.3 eV can differ, since a flatter band nearby can outweigh that state.", "The rest of the states lies in shells that aren't named, such as most elements' outer s, or in no orbital, as between the atoms. Most metals' empty p shells aren't projected on, so their neighbours' counts and shares take in part of that weight.", "These states are calculated without spin–orbit coupling, which would split Au 5d and Te 5p, and could mix or swap the make-up of the band edges.", "The remaining notes are on the crystal's structure and ground state.", "Without spin–orbit coupling, a narrow gap in r²SCAN+rVV10 of a compound of Sb, Te, Hg or Tl can be too wide as well as too narrow."], "values": {"filled_shells": {"K 3p": {"electrons_per_atom": 6.0, "centre_eV": -14.67, "lower_mark_eV": -14.7, "upper_mark_eV": -14.6}, "Au 5d": {"electrons_per_atom": 9.7, "centre_eV": -4.72, "lower_mark_eV": -5.8, "upper_mark_eV": -2.5}, "Zr 4d": {"electrons_per_atom": 2.8, "centre_eV": -3.03, "lower_mark_eV": null, "upper_mark_eV": -1.3}, "Te 5s": {"electrons_per_atom": 1.8, "centre_eV": -11.47, "lower_mark_eV": -12.1, "upper_mark_eV": -8.6}, "Te 5p": {"electrons_per_atom": 4.6, "centre_eV": -2.88, "lower_mark_eV": -5.2, "upper_mark_eV": -1.2}}, "shares_within_0.3_eV_of_the_valence_band_top_percent": {"Te 5p": 67, "Zr 4d": 15, "Au 5d": 15, "the rest": 2}, "shares_within_0.3_eV_of_the_conduction_band_bottom_percent": {"Zr 4d": 77, "Te 5p": 12, "Au 5d": 1, "Te 5s": 1, "the rest": 9}, "shares_of_the_highest_filled_state_percent": {"Te 5p": 68, "Zr 4d": 17, "Au 5d": 14, "the rest": 1}, "shares_of_the_lowest_empty_state_percent": {"Zr 4d": 80, "Te 5p": 8, "Au 5d": 1, "Te 5s": 1, "the rest": 10}}, "structure": {"cell": {"a": 8.635, "b": 4.175, "c": 10.71, "beta": 110.66}, "sites": [["K", "2e", 0.2402, 0.25, 0.2092], ["Au", "2e", 0.4159, 0.25, 0.8918], ["Zr", "2e", 0.7981, 0.25, 0.3262], ["Te", "2e", 0.4212, 0.25, 0.64], ["Te", "2e", 0.7713, 0.25, 0.0545], ["Te", "2e", 0.9441, 0.25, 0.626]], "relaxed_in": "r²SCAN+rVV10", "starting_structure": "a calculated one from the Alexandria database"}, "ground_state": {"method": "r²SCAN+rVV10", "program": "our DFT code", "energy_above_hull_meV_per_atom": 0, "magnetic_order": "none"}, "notes_on_the_results": {"notes": ["Part of Zr 4d lies far down, among the s bands, which pull its lower mark down to −7.8 eV, so that isn't given as a value.", "The highest energy at which K 3p holds most of the states is −14.58 eV, and the next band begins 2.00 eV above that."]}, "run_times": {"this_property": ["Our DFT code, r²SCAN+rVV10 single point with density of states (12 atoms, 180 k-points, 546-point k-mesh for the density of states): 31 s on 16 vCPUs (AMD EPYC)."]}}